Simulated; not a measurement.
{"material": "amorphous SiO₂/largely crystalline HfO₂ with an oxide layer of 75% Al and 25% Gd", "family": "dipole layers between amorphous silica and largely crystalline hafnia", "design": {"dopant": "Al", "codopant": "Gd", "share": 25}, "added_cations_1e14_per_cm2": {"Al": 5.44, "Gd": 1.81}, "method": "Learned potentials made this structure. NEP89 quenched the two films, and PET-MAD relaxed them, and then, with every mass set to 25 u, melted the middle of the stack at 5000 K, held it at 3200 K for 4.5 ps, cooled it to 1400 K in 9 ps and then to 100 K, and relaxed it. r²SCAN in VASP at 420 eV (PAW, Γ point, dipole correction) then relaxed it for up to 12 steps, towards 0.12 eV/Å. Atoms tagged 0 stayed where the potentials put them, and those tagged 2 moved as one body. A threshold shift is the vacuum step of a blank, which is the same stack with a layer of HfO₂, less this stack's. The learned potential is poor for open 4f shells, so it melted Y in place of Gd, and only the DFT relaxation tells the two apart. There Gd is trivalent, with its 4f electrons held in the core, so their levels are left out of the gap. Our DFT code has no PAW file of Eu, Gd or Yb with 4f in the core, so VASP calculated these cells. The undoped ones are our DFT code's.", "check_against_measurements": "This method missed its check: for six elements, differences between mean shifts were 0.32 V off, where 0.25 was allowed and predicting no change gives 0.44. That supports a large change's direction, and not its size. The other quantities are unchecked. Measured with Al alone, in other stacks: +40 mV for each 10¹⁴/cm² (Suarez-Segovia et al., IEEE Electron Device Letters), and +0.12 V for 0.56 nm of its oxide (Zheng et al., IEEE Transactions on Electron Devices, 2022). Measured with Gd alone, in other stacks: about −0.35 V from a cap of unknown dose, though +0.11 V without the gate's silicon overlayer (Caraveo-Frescas et al., Applied Physics Letters, 2012).", "limits": "There is no silicon channel, gate metal or fixed charge, and the layer was put at the interface by hand. The potentials have no explicit long-range electrostatics. PET-MAD's energies favour large dipoles more than r²SCAN's do, so it probably exaggerates differences between layers. The slab's free faces can set its gap. The melt's height is fixed by an assumed volume for each oxide, which the added thickness mostly repeats.", "note": "This is one small glass. Its step scatters from glass to glass by 0.6 to 1.2 V, depending on the layer, so only the mean of many is a prediction. A state's shares are of its weight inside VASP's PAW spheres, and another division would give other shares.", "zero_of_the_shifts": "The blank only adds HfO₂ to HfO₂, which should shift nothing, yet its vacuum step lies 0.26 ± 0.05 V from that of the stack with no layer, for an unknown cause. So the zero of these shifts is unsure by about that much, and those from the blank were mostly more negative than the measured ones. This layer's mean shift is negative from the blank and positive from the stack with no layer, so the calculation doesn't show which way it moves a threshold.", "threshold_shift_of_all_cells_V": {"mean": -0.094, "standard_error": 0.076, "cells": 127, "mean_from_the_stack_with_no_layer": 0.171}, "r2SCAN": {"vacuum_step_hafnia_less_silica_eV": -1.847, "slab_gap_eV": 3.922, "highest_filled_state_shares": {"O": 0.98, "Si": 0.01, "Hf": 0.0, "Al": 0.01, "Gd": 0.0}, "lowest_empty_state_shares": {"O": 0.15, "Si": 0.0, "Hf": 0.84, "Al": 0.0, "Gd": 0.0}, "threshold_shift_V": 0.43, "largest_force_left_eV_per_angstrom": 0.093, "dopants": {"Al": {"effective_coordination_number": 3.96, "oxygen_bond_angstrom": 1.772, "share_of_its_oxygens_on_Si": 0.68, "share_of_its_oxygens_on_Hf": 0.37}, "Gd": {"effective_coordination_number": 5.73, "oxygen_bond_angstrom": 2.328, "share_of_its_oxygens_on_Si": 0.5, "share_of_its_oxygens_on_Hf": 0.58}}, "Si_O_Si_bridges": 38, "oxygens_on_one_Si": 20, "O_O_bonds": 0}, "structure_from_the_learned_potentials": {"cell_angstrom": [10.5, 10.5, 29.0], "elements": "O O O O O O Si O O O O O Si Si O O Si O O Si O O Si Si O O O Si O Si Si O O O O O Si O O O Si O O Si Si Si O Si Si Si Si Si O O Si Si O O O O O Si O O Si O O O O O O O Hf O Hf Hf O Hf Hf Hf O Hf O O O O O O O Hf Hf O Hf Hf O O O O Hf O O O Hf O O O O Hf O O O O O Hf O O O Hf Hf Hf O Hf O O O Hf Hf O O O O O O O O O O Hf Hf O O O Hf O O O O Al Al Al Al Al O Gd O O O O O O Al O Gd O", "tags": "11011101000011110100001111110101011001101010001011111001111110011000000121112121222212212121211121221121211211122111211112222122112212222121112211111111111111111111", "positions_angstrom": [[9.191, 4.448, 10.566], [1.429, 1.582, 15.753], [5.738, 10.232, 6.411], [9.687, 7.726, 14.079], [2.463, 5.266, 13.549], [3.871, 0.024, 10.833], [6.43, 6.566, 7.639], [5.414, 5.623, 13.662], [1.25, 0.537, 7.524], [0.655, 1.933, 5.404], [3.642, 8.702, 6.849], [6.142, 5.999, 9.161], [4.85, 3.583, 10.94], [4.877, 6.39, 10.081], [10.059, 1.318, 9.197], [1.649, 8.945, 15.116], [0.728, 7.141, 8.04], [2.213, 1.776, 9.615], [9.621, 7.134, 5.494], [8.644, 1.46, 8.379], [10.139, 5.967, 7.798], [3.02, 0.403, 5.731], [5.094, 5.66, 19.246], [9.136, 0.655, 12.597], [7.142, 2.692, 13.964], [6.516, 3.679, 11.329], [10.24, 1.093, 13.703], [8.373, 6.743, 14.394], [0.461, 9.756, 5.299], [2.518, 8.67, 13.782], [0.999, 1.764, 8.561], [4.234, 4.909, 10.254], [2.16, 6.698, 7.388], [0.772, 6.656, 9.668], [4.765, 2.325, 9.923], [4.944, 6.432, 6.925], [1.363, 0.512, 5.908], [7.799, 2.52, 9.296], [8.675, 1.976, 11.699], [7.773, 0.113, 8.152], [3.719, 1.132, 9.657], [8.379, 9.39, 5.982], [3.653, 3.376, 12.081], [7.14, 9.61, 7.039], [4.124, 10.233, 6.789], [3.674, 7.267, 7.56], [5.259, 1.244, 12.709], [10.28, 2.947, 6.389], [2.198, 4.056, 12.551], [6.488, 1.192, 13.796], [0.473, 2.251, 14.576], [8.091, 3.22, 10.745], [9.83, 6.719, 11.707], [0.056, 8.493, 7.445], [9.87, 8.713, 5.992], [4.546, 10.307, 12.271], [1.616, 2.828, 13.517], [1.563, 8.262, 12.586], [3.604, 7.965, 17.779], [5.602, 9.2, 12.603], [9.63, 9.779, 11.941], [9.252, 5.818, 6.442], [8.962, 2.128, 6.927], [5.291, 6.997, 11.456], [10.476, 5.599, 10.774], [9.746, 4.379, 5.798], [3.961, 7.389, 9.155], [6.796, 8.162, 7.703], [7.65, 5.815, 6.847], [4.055, 0.388, 8.282], [0.745, 3.134, 7.704], [3.283, 10.121, 13.363], [5.128, 6.867, 22.171], [8.502, 1.978, 19.942], [5.014, 0.725, 18.419], [5.115, 3.926, 16.7], [5.128, 2.983, 23.645], [7.029, 8.744, 19.493], [3.378, 4.279, 23.274], [1.894, 1.076, 17.882], [1.628, 2.984, 23.647], [6.88, 9.53, 23.272], [10.378, 0.5, 21.886], [6.878, 3.029, 21.69], [10.11, 7.247, 17.974], [5.131, 8.235, 23.642], [5.128, 0.176, 23.697], [5.302, 1.815, 20.097], [3.376, 3.028, 21.69], [0.146, 7.873, 15.993], [3.378, 9.53, 23.272], [8.786, 9.727, 19.59], [6.876, 4.279, 23.274], [10.285, 3.227, 19.567], [6.085, 2.517, 17.858], [1.685, 7.59, 20.027], [3.378, 0.501, 21.883], [0.575, 9.971, 18.337], [8.626, 6.866, 22.172], [10.382, 8.28, 21.686], [6.867, 10.332, 17.974], [8.664, 4.375, 18.934], [10.379, 9.527, 23.274], [1.629, 2.028, 19.964], [3.38, 5.752, 21.885], [8.825, 6.5, 15.97], [5.077, 4.373, 20.22], [1.628, 6.865, 22.17], [5.784, 0.529, 15.089], [7.074, 7.75, 17.755], [6.328, 5.226, 18.286], [8.629, 8.234, 23.643], [8.628, 0.176, 23.701], [6.857, 3.23, 19.575], [3.368, 2.742, 18.009], [5.257, 9.613, 19.751], [10.379, 3.027, 21.692], [9.098, 0.447, 17.895], [10.397, 8.404, 19.539], [2.978, 3.659, 19.726], [7.023, 7.702, 14.308], [5.13, 1.616, 22.172], [3.38, 8.279, 21.688], [1.628, 5.425, 23.698], [5.128, 5.425, 23.699], [8.347, 6.219, 17.984], [1.628, 1.616, 22.174], [8.63, 2.985, 23.647], [9.256, 9.448, 16.498], [5.17, 7.076, 19.995], [8.625, 5.425, 23.701], [6.877, 5.752, 21.885], [3.074, 0.024, 19.153], [6.882, 8.28, 21.687], [1.628, 8.234, 23.641], [6.881, 0.503, 21.884], [1.629, 0.175, 23.7], [3.444, 8.635, 19.568], [10.377, 4.279, 23.276], [10.458, 2.014, 17.99], [1.51, 6.518, 16.348], [8.534, 7.124, 19.955], [8.63, 1.617, 22.175], [10.376, 5.752, 21.887], [8.222, 1.41, 16.382], [3.839, 7.649, 13.998], [9.867, 3.28, 15.12], [3.818, 5.869, 14.348], [3.013, 6.48, 17.15], [8.218, 2.894, 15.516], [10.331, 8.22, 12.402], [6.676, 4.464, 13.992], [3.66, 5.389, 18.5], [7.173, 9.474, 15.86], [4.563, 3.155, 15.072], [7.781, 0.257, 13.492], [4.127, 5.647, 16.059], [3.676, 0.53, 16.836], [6.987, 4.225, 15.843], [8.116, 5.378, 13.624], [5.579, 7.495, 13.084], [1.156, 4.587, 11.4], [3.498, 1.328, 14.863], [1.252, 4.565, 19.543]]}, "structure_after_r2SCAN": {"cell_angstrom": [10.5, 10.5, 29.0], "elements": "O O O O O O Si O O O O O Si Si O O Si O O Si O O Si Si O O O Si O Si Si O O O O O Si O O O Si O O Si Si Si O Si Si Si Si Si O O Si Si O O O O O Si O O Si O O O O O O O Hf O Hf Hf O Hf Hf Hf O Hf O O O O O O O Hf Hf O Hf Hf O O O O Hf O O O Hf O O O O Hf O O O O O Hf O O O Hf Hf Hf O Hf O O O Hf Hf O O O O O O O O O O Hf Hf O O O Hf O O O O Al Al Al Al Al O Gd O O O O O O Al O Gd O", "tags": "11011101000011110100001111110101011001101010001011111001111110011000000121112121222212212121211121221121211211122111211112222122112212222121112211111111111111111111", "positions_angstrom": [[9.13, 4.709, 10.54], [1.292, 2.159, 15.83], [5.738, 10.232, 6.411], [9.653, 8.204, 14.09], [2.511, 5.627, 13.426], [3.965, 0.267, 10.819], [6.43, 6.566, 7.639], [5.336, 6.177, 13.649], [1.25, 0.537, 7.524], [0.655, 1.933, 5.404], [3.642, 8.702, 6.849], [6.142, 5.999, 9.161], [4.827, 3.741, 10.943], [4.98, 6.584, 10.136], [10.06, 1.309, 9.2], [1.591, 9.556, 15.041], [0.728, 7.141, 8.04], [2.209, 1.828, 9.598], [9.621, 7.134, 5.494], [8.644, 1.46, 8.379], [10.139, 5.967, 7.798], [3.02, 0.403, 5.731], [4.995, 6.582, 19.213], [9.102, 1.025, 12.659], [7.058, 3.29, 13.914], [6.497, 3.856, 11.209], [10.228, 1.496, 13.736], [8.31, 7.289, 14.467], [0.461, 9.756, 5.299], [2.458, 9.221, 13.71], [0.999, 1.764, 8.561], [4.261, 5.188, 10.52], [2.16, 6.698, 7.388], [0.734, 6.797, 9.664], [4.676, 2.581, 9.81], [4.944, 6.432, 6.925], [1.363, 0.512, 5.908], [7.851, 2.598, 9.277], [8.672, 2.299, 11.722], [7.773, 0.113, 8.152], [3.743, 1.277, 9.584], [8.379, 9.39, 5.982], [3.581, 3.513, 12.073], [7.14, 9.61, 7.039], [4.124, 10.233, 6.789], [3.674, 7.267, 7.56], [5.339, 1.692, 12.58], [10.28, 2.947, 6.389], [2.2, 4.365, 12.512], [6.461, 1.768, 13.769], [0.382, 2.726, 14.572], [8.068, 3.433, 10.674], [9.858, 7.013, 11.727], [0.056, 8.493, 7.445], [9.87, 8.713, 5.992], [4.59, 10.739, 12.281], [1.604, 3.225, 13.574], [1.491, 8.784, 12.531], [3.449, 8.838, 17.725], [5.629, 9.642, 12.666], [9.502, 10.12, 12.014], [9.252, 5.818, 6.442], [8.962, 2.128, 6.927], [5.489, 7.412, 11.372], [10.421, 5.829, 10.797], [9.746, 4.379, 5.798], [3.961, 7.389, 9.155], [6.796, 8.162, 7.703], [7.65, 5.815, 6.847], [4.055, 0.388, 8.282], [0.745, 3.134, 7.704], [3.292, 10.643, 13.334], [5.012, 7.895, 22.163], [8.392, 2.96, 20.014], [4.945, 1.615, 18.456], [5.001, 4.642, 16.688], [5.012, 4.011, 23.637], [6.928, 9.671, 19.483], [3.262, 5.307, 23.267], [1.807, 1.954, 17.917], [1.512, 4.011, 23.639], [6.763, 10.558, 23.264], [10.262, 1.528, 21.878], [6.762, 4.057, 21.682], [10.024, 8.13, 17.993], [5.015, 9.263, 23.634], [5.012, 1.203, 23.689], [5.182, 2.762, 20.108], [3.26, 4.056, 21.682], [0.064, 8.586, 15.973], [3.262, 10.557, 23.264], [8.697, 10.64, 19.55], [6.76, 5.307, 23.267], [10.176, 4.121, 19.56], [6.031, 3.356, 17.893], [1.581, 8.54, 20.044], [3.262, 1.529, 21.875], [0.494, 10.852, 18.339], [8.51, 7.893, 22.165], [10.266, 9.308, 21.678], [6.778, 11.185, 17.979], [8.555, 5.294, 18.981], [10.262, 10.555, 23.266], [1.531, 2.974, 19.96], [3.263, 6.78, 21.878], [8.735, 7.17, 16.064], [4.979, 5.319, 20.217], [1.512, 7.893, 22.162], [5.667, 1.182, 15.046], [6.982, 8.611, 17.778], [6.21, 6.1, 18.237], [8.513, 9.262, 23.636], [8.512, 1.204, 23.694], [6.744, 4.163, 19.586], [3.303, 3.68, 18.004], [5.145, 10.51, 19.74], [10.263, 4.055, 21.685], [9.038, 1.25, 17.818], [10.298, 9.323, 19.532], [2.871, 4.612, 19.703], [6.962, 8.222, 14.35], [5.013, 2.644, 22.164], [3.263, 9.306, 21.68], [1.512, 6.453, 23.69], [5.012, 6.453, 23.691], [8.272, 7.109, 18.062], [1.512, 2.643, 22.166], [8.514, 4.012, 23.639], [9.205, 10.188, 16.476], [5.079, 8.005, 19.97], [8.508, 6.453, 23.693], [6.761, 6.779, 21.877], [2.966, 0.904, 19.176], [6.766, 9.308, 21.679], [1.512, 9.261, 23.633], [6.765, 1.531, 21.876], [1.513, 1.202, 23.692], [3.346, 9.515, 19.53], [10.261, 5.307, 23.268], [10.33, 2.866, 18.01], [1.382, 7.224, 16.385], [8.43, 8.078, 19.98], [8.514, 2.644, 22.168], [10.26, 6.779, 21.879], [8.122, 2.109, 16.313], [3.723, 8.144, 13.907], [9.794, 3.833, 14.966], [3.72, 6.391, 14.307], [2.924, 7.307, 17.113], [8.146, 3.568, 15.439], [10.272, 8.571, 12.381], [6.581, 5.044, 14.022], [3.521, 6.345, 18.548], [7.082, 10.12, 15.852], [4.468, 3.856, 15.06], [7.75, 0.783, 13.623], [3.993, 6.352, 16.055], [3.625, 1.448, 16.897], [6.89, 4.838, 15.823], [8.063, 5.913, 13.707], [5.586, 7.939, 13.037], [1.09, 4.803, 11.406], [3.405, 1.968, 14.808], [1.126, 5.471, 19.521]]}, "run_times": ["melt and quench of 2 cells with the learned potential PET-MAD, 64 runs (164 atoms): 2,095 to 5,584 s each on 4 vCPUs (AMD EPYC, Intel Xeon).", "r²SCAN relaxation in VASP, 128 runs (164 atoms): 663 to 18,390 s each on 16 vCPUs (AMD EPYC, Intel Xeon).", "HSE06 single point in VASP, 4 runs (164 atoms): 1,049 to 1,639 s each on 16 vCPUs (AMD EPYC, Intel Xeon)."]}